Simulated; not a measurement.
{"material": "amorphous Si₇₃La₂₇ oxide", "nominal_atomic_percent": {"La": 9.42, "O": 65.1, "Si": 25.48}, "how_its_cells_were_made": "The learned potential PET-MAD-S 1.6 cooled 6 melts of about 102 atoms (starting temperature 3300 to 4100 K) at 73 to 90 K/ps, with its pressure corrected to DFT's, to 45% of their starting temperature, and then to 300 K in a few ps. VASP, in r²SCAN+rVV10 without spin, then relaxed each glass's atoms and volume at 0 K. Springs kept the hot anions from pairing. So fast a quench leaves more disorder than a real glass has, and the composition may really crystallise or unmix.", "cell": "Number 5 of 6. One cell's values scatter about the glass's.", "atoms_in_the_cell": {"La": 10, "O": 65, "Si": 25}, "structure": {"method": "A learned potential's quench, last relaxed in r²SCAN+rVV10 by our DFT code.", "cubic_cell_side_angstrom": 11.291, "positions_angstrom": {"La": [[2.93, 2.84, 4.77], [7.9, 0.21, 8.8], [10.91, 0.97, 3.21], [7.62, 2.77, 6.26], [9.36, 3.04, 10.77], [7.58, 7.37, 5.18], [7.18, 6.86, 0.6], [10.57, 8.53, 2.09], [4.54, 3.59, 0.54], [4.75, 6.09, 8.35]], "O": [[11.01, 5.22, 7.47], [9.45, 10.45, 3.06], [2.81, 1.8, 9.95], [6.13, 9.73, 8.97], [8.74, 4.55, 2.9], [4.28, 3.93, 3.3], [3.96, 0.46, 5.31], [0.71, 10.57, 1.93], [1.72, 7.26, 6.5], [1.39, 2.91, 3.11], [7.07, 11.16, 2.16], [0.6, 5.91, 10.53], [7.08, 7.29, 9.59], [2.78, 0.46, 0.9], [4.14, 10.56, 7.57], [10.61, 7.79, 9.26], [10.57, 4.68, 4.88], [2.16, 9.7, 5.65], [5.7, 1.77, 0.94], [8.09, 8.68, 1.81], [3.69, 1.95, 7.36], [9.25, 7.17, 7.3], [6.05, 4.95, 1.74], [6.7, 3.3, 3.83], [10.92, 8.88, 6.64], [8.13, 2.31, 1.72], [1.56, 9.41, 8.14], [6.3, 7.71, 7.13], [1.92, 4.36, 0.89], [1.26, 6.84, 1.64], [1.68, 4.56, 6.03], [3.95, 10.68, 10.1], [6.15, 0.94, 6.93], [11.23, 2.74, 6.5], [7.79, 2.67, 8.93], [3.6, 7.42, 2.52], [8.5, 4.76, 6.89], [6.31, 4.5, 10.33], [9.69, 6.89, 0.35], [10.36, 10.16, 8.81], [11.16, 4.95, 2.37], [3.91, 5.74, 6.24], [0.64, 0.56, 7.65], [5.97, 4.03, 7.65], [6.2, 5.84, 4.25], [9.03, 2.23, 4.21], [9.27, 1.13, 7.07], [3.2, 6.54, 0.03], [1.11, 8.38, 3.57], [3.09, 10.46, 3.21], [2.75, 9.14, 0.87], [5.25, 2.27, 9.48], [1.26, 11.01, 10.15], [4.01, 8.2, 8.92], [11.04, 2.63, 1.14], [10.51, 2.18, 9.12], [5.28, 8.08, 0.55], [8.0, 0.83, 11.05], [9.48, 5.43, 9.45], [8.35, 9.2, 8.05], [2.19, 6.05, 4.14], [3.47, 4.15, 9.16], [9.67, 6.86, 3.65], [7.29, 9.38, 4.23], [1.53, 0.77, 4.61]], "Si": [[3.78, 7.87, 0.95], [10.06, 5.33, 3.48], [2.63, 10.9, 4.7], [1.74, 5.92, 0.38], [0.74, 3.67, 1.87], [2.45, 6.03, 5.75], [6.37, 3.44, 9.1], [0.08, 4.31, 6.22], [7.9, 9.92, 2.85], [7.13, 1.09, 1.11], [9.95, 8.63, 7.99], [4.58, 0.62, 6.83], [6.96, 8.37, 8.44], [1.27, 8.8, 6.66], [5.75, 4.64, 3.32], [2.71, 0.31, 10.58], [10.41, 6.56, 10.26], [4.46, 9.7, 8.92], [9.47, 5.64, 7.78], [8.17, 3.06, 3.16], [3.74, 2.61, 8.88], [2.07, 7.24, 3.06], [10.71, 1.65, 7.61], [0.63, 10.61, 8.72], [2.31, 10.44, 1.78]]}}, "density": {"method": "The volume that VASP's r²SCAN+rVV10 gave after the learned potential's quench.", "known_error": "It was 4% from the measured density (root mean square) in 45 oxide glasses and dense films.", "g_per_cm3": 3.61}, "thermal_conductivity": {"method": "Calculated by the harmonic theory of Allen and Feldman, in r²SCAN+rVV10 without spin, by our plane-wave PAW DFT code. That relaxed the cell's atoms again at its volume, to 0.003 eV/Å, and found its force constants by perturbation theory, at 500 eV and Γ. They were interpolated to 4×4×4 wavevectors, with the long-ranged forces of the Born charges. A mode's diffusivity sums its couplings to the others by the heat flux, and we gave that sum's delta function a Gaussian's standard deviation of 1.3 meV, which is four spacings of the lower half of the modes. The modes have Bose–Einstein statistics, and the structure is frozen at every temperature. Anharmonicity, the long free paths of sound waves, any electrons' heat and a film's interfaces are left out.", "known_error": "It usually reads low, and it failed its check on films. For about 55 bulk oxide glasses at room temperature, it gave a median 0.8 of the measured value, and 0.65 to 1.1 for eight in ten. About a quarter of those were measured as diffusivities, which we multiplied by our own heat capacities. For 19 oxide and nitride films the median was 0.8 too, but that range was 0.5 to 1.6, and it predicted the changes between one laboratory's films no better than assuming none. In–Zn and In–Ga–Zn oxides read 0.45 to 0.75, and no oxide of Hf or Zr could be checked. Other temperatures are nearly unchecked, and the cold values can be much lower still, as Si₃N₄'s was at 100 K.", "at_300_k_w_per_m_k": 0.629, "along_x_y_and_z_at_300_k_w_per_m_k": [0.559, 0.694, 0.635], "by_temperature_w_per_m_k": {"100 K": 0.34, "150 K": 0.449, "200 K": 0.527, "250 K": 0.585, "300 K": 0.629, "400 K": 0.692, "500 K": 0.733, "600 K": 0.759}}, "dielectric_response": {"method": "Perturbation theory in r²SCAN+rVV10 by our DFT code, on a shifted 2×2×2 mesh, with the ions' part from the harmonic modes at Γ. One soft mode can dominate that part in a cell.", "known_error": "These weren't themselves checked against measurements. In 356 oxide cells both constants were a median 2% above those of a method in VASP, whose static constant erred by about 25% against measured oxides. That one was 1.6 to 1.8 times too high for five of nine films with much La or Zr, and only 0.4 to 0.6 of the four highest measured constants, those of Nb₂O₅, SrTa₂O₆, LaLuO₃ and a bismuth borate.", "electronic_dielectric_constant": 2.77, "static_dielectric_constant": 8.45, "mean_born_charges_e": {"La": 3.9, "O": -1.85, "Si": 3.25}}, "run_times": ["r²SCAN+rVV10 relaxation, perturbation theory with a field and Allen–Feldman sums in our DFT code (100 atoms): 464 s on 16 vCPUs (AMD EPYC)."]}